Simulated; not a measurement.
{"formula": "Sr2AlO4", "space_group": "I4/mmm", "property": "Raman spectrum", "method": {"name": "harmonic modes at Γ, from force constants by displacements in r²SCAN", "program": "The DFT code, with our own scripts for the modes and their symmetries", "known_error": "In our tests on 8 metals, half of 23 measured Raman lines were met within 2.1%, but three were 13 to 15% off."}, "notes": ["Only a few kinds of bond are examined in naming a mode's motion, so it may also stretch others.", "The lines' areas aren't calculated.", "Scattering by magnons is left out.", "The k-points can move a metal's low modes far: in our tests a denser mesh raised one by half in one metal, and made a large imaginary one real in another.", "The remaining notes are on the crystal's structure and ground state.", "r²SCAN can give a metal moments that are too large, or that the real one lacks, and can choose the wrong order."], "caution": "Some of these results are doubtful; see the notes after them.", "structure": {"cell": {"a": 3.804, "c": 12.439}, "sites": [["Sr", "4e", 0, 0, 0.3574], ["Al", "2a", 0, 0, 0], ["O", "4c", 0, 0.5, 0], ["O", "4e", 0, 0, 0.1548]], "relaxed_in": "r²SCAN", "starting_structure": "a calculated one from the Alexandria database"}, "values": {"lines_allowed_by_symmetry": 4, "strongest_line_cm-1": null, "strongest_line_percent_of_area": null, "strongest_line_efficiency_1e-9_per_cm_per_sr": null, "total_efficiency_1e-9_per_cm_per_sr": null, "lines": [{"frequency_cm-1": 128, "symmetry": "Eg", "kinetic_energy_and_motion": "Sr 99%"}, {"frequency_cm-1": 193, "symmetry": "A1g", "kinetic_energy_and_motion": "Sr 100%"}, {"frequency_cm-1": 257, "symmetry": "Eg", "kinetic_energy_and_motion": "O 99%"}, {"frequency_cm-1": 474, "symmetry": "A1g", "kinetic_energy_and_motion": "O 100%; stretches Al–O"}], "optical_modes_by_where_symmetry_allows_them": {"Raman": "2A1g + 2Eg", "infrared": "3A2u + 4Eu", "neither Raman nor infrared": "B2u"}}, "ground_state": {"method": "r²SCAN", "program": "dft", "energy_above_hull_meV_per_atom": 60, "magnetic_order": "ferromagnetic"}, "notes_on_the_results": {"notes": ["In r²SCAN the crystal has no gap, so any laser would be in resonance.", "A separate calculation of its harmonic spectrum, by frozen waves, found no imaginary mode at its own wavevectors.", "The remaining notes are on the crystal's structure and ground state.", "The crystal's carriers and moments are those of holes in its anions' p bands. A functional without exact exchange spreads such holes too far, and so can a hybrid on the same symmetric structure. A real crystal would probably trap them, on single anions or in bonds between two, and not be a magnetic metal."]}, "run_times": {"this_property": ["r²SCAN finite-difference Γ-point phonons with their ground state (7 atoms, 972 k-points, spin-polarised): 2.7 min on 16 vCPUs (AMD EPYC)."]}}